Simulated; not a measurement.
{"formula": "AuAsTe", "space_group": "Cm", "property": "orbital make-up of the electronic states", "method": {"name": "r²SCAN+rVV10, with Löwdin's projections of the states", "program": "our DFT code", "known_error": "In our tests on 61 crystals, our DFT code and VASP agreed within 0.05 eV on a centre and 1 point on a share nine times in ten, but another choice of orbitals often changes a share by 10 to 60% of itself, and typically moves a centre by 0.1 eV, or by 0.3 for an early metal's d and 0.7 for a metal's p."}, "notes": ["Our DFT code projects the states on free atoms' orbitals, made orthogonal by Löwdin's method, and our own script averages over energy, so counts and shares are approximate.", "A shell's centre is the mean energy of the middle 80% of its filled states, over all its element's atoms, and its marks are the means around their 10% and 90% points. Its count includes its share of the bonds, so a formally empty shell has one too.", "Energies are from the Fermi level, and states are counted down to −12 eV, or −17 for As 4s, As 4p, Te 5s and Te 5p. A shell may have gaps between its marks, so its centre is a mean and needn't be a level. Weight in a distant band can pull a mark far out, and the centre too.", "Densities of states are of both spins, and are converged to about 5%, except beside narrow peaks and in dips. Those at the Fermi level are averaged over about 0.1 eV, so beside a steep edge they take in its tail.", "The rest of the states lies in shells that aren't named, such as most elements' outer s, or in no orbital, as between the atoms. Most metals' empty p shells aren't projected on, so their neighbours' counts and shares take in part of that weight.", "These states are calculated without spin–orbit coupling, which would split Au 5d and Te 5p."], "structure": {"cell": {"a": 7.924, "b": 6.164, "c": 6.311, "beta": 107.96}, "sites": [["Au", "4b", 0, 0.2493, 0], ["As", "4b", 0.1866, 0.2993, 0.7375], ["Te", "4b", 0.3256, 0.2548, 0.3121]], "relaxed_in": "r²SCAN+rVV10", "starting_structure": "a calculated one from the Alexandria database"}, "values": {"filled_shells": {"Au 5d": {"electrons_per_atom": 9.5, "centre_eV": -4.84, "lower_mark_eV": -6.1, "upper_mark_eV": -3.2}, "As 4s": {"electrons_per_atom": 1.8, "centre_eV": -10.81, "lower_mark_eV": -13.2, "upper_mark_eV": -4.3}, "As 4p": {"electrons_per_atom": 3.4, "centre_eV": -3.4, "lower_mark_eV": -7.4, "upper_mark_eV": -0.9}, "Te 5s": {"electrons_per_atom": 1.9, "centre_eV": -11.68, "lower_mark_eV": -13.4, "upper_mark_eV": -6.0}, "Te 5p": {"electrons_per_atom": 4.1, "centre_eV": -3.53, "lower_mark_eV": -6.8, "upper_mark_eV": -0.8}}, "states_at_the_fermi_level_per_eV_per_atom": 0.32, "mean_states_per_eV_per_atom_in_ranges_from_the_fermi_level": {"−1.5 to 0 eV": 0.43, "−0.3 to 0 eV": 0.33, "0 to 0.3 eV": 0.31, "0 to 1.5 eV": 0.34}, "shares_at_the_fermi_level_percent": {"Te 5p": 45, "As 4p": 32, "Au 5d": 10, "As 4s": 3, "Te 5s": 2, "the rest": 8}, "states_at_the_fermi_level_per_eV_per_atom_of_its_element": {"Au 5d": 0.099, "As 4s": 0.027, "As 4p": 0.3, "Te 5s": 0.023, "Te 5p": 0.43}}, "ground_state": {"method": "r²SCAN+rVV10", "program": "our DFT code", "energy_above_hull_meV_per_atom": 63, "magnetic_order": "none"}, "notes_on_the_results": {"notes": ["Within 1.5 eV of the Fermi level the density of states, per eV and atom and averaged over about 0.1 eV, is highest (0.58) at the lower end of that range. Within 1.5 eV of the Fermi level it is lowest (0.30) at +0.05 eV."]}, "run_times": {"this_property": ["Our DFT code, r²SCAN+rVV10 single point with density of states (6 atoms, 384 k-points, 2,156-point k-mesh for the density of states): 61 s on 16 vCPUs (Intel Xeon)."]}}